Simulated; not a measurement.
{"formula": "In2HfBr6", "space_group": "R-3", "property": "band gap", "method": {"name": "HSE06, without phonons or spin–orbit coupling, but for the values that name the coupling", "program": "dft", "known_error": "In our tests on 31 oxides and halides of Zn, Cd, Ga, In, Ge, Sn or Sb, HSE06's gap was nearly always narrower than the measured one, by 0.55 eV on average."}, "notes": ["The change that spin–orbit coupling makes to the gap is from HSE06 made self-consistent with it.", "Coordinates of k are in the reciprocal axes of the conventional cell."], "caution": "The crystal's structure or ground state is in some doubt; see the notes after the results.", "structure": {"cell": {"a": 7.45, "c": 17.711}, "sites": [["In", "6c", 0, 0, 0.2705], ["Hf", "3a", 0, 0, 0], ["Br", "18f", 0.1044, 0.3254, 0.0837]], "relaxed_in": "r²SCAN+rVV10", "starting_structure": "a calculated one, made by putting other elements into a structure from the Materials Project or the Crystallography Open Database and relaxing it with the learned potential PET-OMat"}, "values": {"band_gap_eV": 3.37, "gap_type": "indirect", "valence_top_at": "zone-boundary point k = (0, 0.5, 1)", "conduction_bottom_at": "Γ", "least_direct_gap_eV": 3.54, "least_direct_gap_at": "zone-boundary point k = (0, 0, 1.5)", "band_gap_with_spin_orbit_eV": 3.3, "least_direct_gap_with_spin_orbit_eV": 3.5}, "ground_state": {"method": "r²SCAN+rVV10", "program": "dft", "energy_above_hull_meV_per_atom": 5, "band_gap_eV": 2.78, "band_gap_with_spin_orbit_eV": 2.69, "magnetic_order": "none"}, "notes_on_the_results": {"notes": ["The remaining notes are on the crystal's structure and ground state.", "The crystal's relaxation moved far from the starting structure.", "The crystal lies 5 meV per atom above another structure of this formula, one from OQMD in space group P2_1/c."]}, "run_times": {"this_property": ["HSE06 single point with band energies, 2 runs (9 atoms): 9 s (16 k-points, bands at 1 k-point) and 12 s (50 k-points, bands at 2 k-points) on 16 vCPUs.", "HSE06+SOC single point with band energies (9 atoms, 16 k-points, bands at 1 k-point): 53 s on 16 vCPUs (AMD EPYC).", "Together these used 20 vCPU-minutes."]}}